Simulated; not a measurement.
{"formula": "TaSe2", "space_group": "P-6m2", "property": "magnetic moments under pressure", "method": {"name": "r²SCAN+rVV10, from cells of slightly less and more volume with the shape and atoms relaxed, at 0 K", "program": "dft", "known_error": "In our tests of r²SCAN on three strongly magnetic metals, the net moment's fall with pressure was within 12% of the measured one in two of them, but three times too small in YFe₂, and in 29 crystals whose d ln m/d ln V was 1 or more, another meta-GGA found no magnetic order in half, and typically differed by a factor of two in the rest."}, "notes": ["Its molecules, chains or layers are only weakly bound to one another, so the modulus, and any slope per GPa, is rough.", "The values leave out spin–orbit coupling.", "The remaining notes are on the crystal's structure and ground state.", "The magnetic orders were compared without spin–orbit coupling, which is strong on Ta, and can change which is lowest."], "caution": "The crystal's structure or ground state is in some doubt; see the notes after the results.", "structure": {"cell": {"a": 3.455, "c": 25.866}, "sites": [["Ta", "1a", 0, 0, 0], ["Ta", "1d", "1/3", "2/3", 0.5], ["Ta", "2g", 0, 0, 0.2491], ["Se", "2g", 0, 0, 0.4356], ["Se", "2h", "1/3", "2/3", 0.0644], ["Se", "2i", "2/3", "1/3", 0.1849], ["Se", "2i", "2/3", "1/3", 0.3136]], "relaxed_in": "r²SCAN+rVV10", "starting_structure": "a calculated one from the Materials Project"}, "values": {"log_moment_slope_with_log_volume": 0.64, "hydrostatic_bulk_modulus_GPa": 35.8}, "measured": ["Measured on TaSe2 (phase not stated): bulk modulus 44 GPa."], "ground_state": {"method": "r²SCAN+rVV10", "program": "dft", "energy_above_hull_meV_per_atom": 0, "magnetic_order": "ferromagnetic", "kind_of_order_is_decided_in_this_method": false}, "notes_on_the_results": {"notes": ["With 2% less and more volume (steps of 0.02 in ln V), and the shape and atoms relaxed, in the same magnetic order, the pressure changes by +0.81 and −0.62 GPa, which is a bulk modulus of 35.8 GPa. Each 1% of volume changes a by 0.13% and c by 0.74%.", "The integral of the spin density's size, which is 0.28 μB per atom, changes by −1.21% when squeezed and by +1.36% when stretched, so d ln m/d ln V is 0.64. The net moment changes by −0.008 and +0.009 μB per formula unit.", "The remaining notes are on the crystal's structure and ground state.", "The magnetic order is undecided, since the lowest states are too close to rank with confidence. DFT often gives a metal weak moments that the real one lacks, so this one's may not be real.", "Spin–orbit coupling takes the ground state's density of states at the Fermi level from 0.45 to 0.61 per eV per atom. So large a change may come from a sharp peak, and is then unreliable.", "Spin–orbit coupling takes the ground state's largest spin moment from 0.41 to 0.27 μB."]}, "run_times": {"this_property": ["r²SCAN+rVV10 relaxation in a fixed cell, 7 runs (12 atoms, 392 k-points, spin-polarised): from 33 s to 1.8 min (both of those: 1 step) on 16 vCPUs, summing to 6.9 min."]}}